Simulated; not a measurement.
{"formula": "Ba4MgRe2O12", "space_group": "R3m", "property": "electric field gradients and quadrupole couplings", "method": {"name": "r²SCAN", "program": "dft", "known_error": "In our tests on 74 crystals, 83 quadrupole couplings of various elements lay typically 10% from the measured ones, and within 25% four times in five, though small ones can be far off."}, "notes": ["The gradients are for atoms at rest. Vzz is the tensor's principal value of largest size. A coupling is the size of eQVzz/h, for the isotope's tabulated quadrupole moment Q (Stone, IAEA, INDC(NDS)-0833, 2021). A site's number counts its element's sites in the structure's order. The gradients are calculated with harder PAW data than usual, which can change the gradients at elements other than Re by about a tenth.", "Spin–orbit coupling is left out, which can move the gradients at and beside Re. In our tests it moved some heavy elements' by next to nothing, and Bi's in Bi₂Se₃ by over half.", "The remaining notes are on the crystal's structure and ground state.", "The gap in r²SCAN is typically 20 to 30% too narrow, by our tests."], "values": {"sites": {"Ba1": {"Vzz_1e21_V_per_m2": 1.61, "asymmetry": 0.0, "isotope": "137Ba", "quadrupole_coupling_size_MHz": 9.21, "highest_NQR_line_MHz": 4.6}, "Ba2": {"Vzz_1e21_V_per_m2": -0.26, "asymmetry": 0.0, "isotope": "137Ba", "quadrupole_coupling_size_MHz": 1.46, "highest_NQR_line_MHz": 0.73}, "Ba3": {"Vzz_1e21_V_per_m2": -0.36, "asymmetry": 0.0, "isotope": "137Ba", "quadrupole_coupling_size_MHz": 2.03, "highest_NQR_line_MHz": 1.02}, "Ba4": {"Vzz_1e21_V_per_m2": 2.96, "asymmetry": 0.0, "isotope": "137Ba", "quadrupole_coupling_size_MHz": 16.9, "highest_NQR_line_MHz": 8.43}, "Mg": {"Vzz_1e21_V_per_m2": 0.12, "asymmetry": 0.0, "isotope": "25Mg", "quadrupole_coupling_size_MHz": 0.575, "highest_NQR_line_MHz": 0.173}, "Re1": {"Vzz_1e21_V_per_m2": 3.46, "asymmetry": 0.0, "Vzz_axis": "along c", "isotope": "187Re", "quadrupole_coupling_size_MHz": 162, "highest_NQR_line_MHz": 48.6}, "Re2": {"Vzz_1e21_V_per_m2": 5.71, "asymmetry": 0.0, "Vzz_axis": "along c", "isotope": "187Re", "quadrupole_coupling_size_MHz": 268, "highest_NQR_line_MHz": 80.3}, "O1": {"Vzz_1e21_V_per_m2": -1.3, "asymmetry": 0.69, "isotope": "17O", "quadrupole_coupling_size_MHz": 0.802, "highest_NQR_line_MHz": 0.223}, "O2": {"Vzz_1e21_V_per_m2": -2.29, "asymmetry": 0.32, "isotope": "17O", "quadrupole_coupling_size_MHz": 1.42, "highest_NQR_line_MHz": 0.417}, "O3": {"Vzz_1e21_V_per_m2": 2.83, "asymmetry": 0.04, "isotope": "17O", "quadrupole_coupling_size_MHz": 1.75, "highest_NQR_line_MHz": 0.526}, "O4": {"Vzz_1e21_V_per_m2": 3.62, "asymmetry": 0.28, "isotope": "17O", "quadrupole_coupling_size_MHz": 2.24, "highest_NQR_line_MHz": 0.662}}}, "structure": {"cell": {"a": 5.776, "c": 28.231}, "sites": [["Ba", "3a", 0, 0, 0], ["Ba", "3a", 0, 0, 0.1587], ["Ba", "3a", 0, 0, 0.413], ["Ba", "3a", 0, 0, 0.5718], ["Mg", "3a", 0, 0, 0.8751], ["Re", "3a", 0, 0, 0.2849], ["Re", "3a", 0, 0, 0.7771], ["O", "9b", 0.1523, 0.8477, 0.3196], ["O", "9b", 0.1571, 0.8429, 0.7448], ["O", "9b", 0.1773, 0.8227, 0.91], ["O", "9b", 0.1835, 0.8165, 0.488]], "relaxed_in": "r²SCAN", "starting_structure": "a guess, made by putting other elements into another crystal's structure, and relaxing or resizing it with learned potentials"}, "ground_state": {"method": "r²SCAN", "program": "dft", "energy_above_hull_meV_per_atom": 0, "magnetic_order": "none"}, "notes_on_the_results": {"notes": ["By Löwdin's projections, Re1's d orbitals hold 4.51 electrons, and dxy + dx²−y² − (dxz + dyz)/2 − dz² is +0.01, with z along the axis of Vzz; Re2's d orbitals hold 4.53 electrons, and dxy + dx²−y² − (dxz + dyz)/2 − dz² is −0.01, with z along the axis of Vzz. These counts move charge from anions to cations, so they compare only between sites with like neighbours, and to about 0.03 electron. A positive imbalance makes Vzz more positive, but uneven p orbitals, which aren't counted, often outweigh it."]}, "run_times": {"this_property": ["r²SCAN single point with electric field gradients (19 atoms, 196 k-points, 800 eV cutoff): 2.2 min on 4 vCPUs (Intel Xeon).", "r²SCAN single point (19 atoms, 196 k-points): 59 s on 4 vCPUs (Intel Xeon).", "Together these used 13 vCPU-minutes."]}}